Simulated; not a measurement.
{"formula": "Zr3Fe8Zn", "space_group": "R3m", "property": "magnetic ground state among collinear orders", "method": {"name": "r²SCAN", "program": "dft", "known_error": "On metals of V to Ni other than oxides and halides in our tests, it told rightly whether a magnet has a net moment or is an antiferromagnet in 82 of 96, made strong magnets' net moments 14% too large on average, and gave moments to 13 of 22 that have no magnetic order. Its competing phases and elements may have used any of our builds. Put on one zero, their energies agreed within 0.13 meV per atom in nine of ten, but about one magnetic run in fifty ended in another state."}, "notes": ["The moments are spins alone, and a site's is that within a sphere whose radius is about 0.4 of its atom's shortest bond.", "A label such as Zr1 counts that element's sites, in the structure's order.", "Moments that are too large can reverse the polarisation's sign, as they do in iron.", "r²SCAN puts the magnetic metals Cr, Fe and Co too low in energy beside many of their compounds, so one that has been made can seem unstable, most of all where that element is among its competing phases.", "In our tests r²SCAN made most magnetic metals' net moments too large, a few by over half. A weak moment can be several times too large, and even a large one may not be real."], "caution": "Some of these results are doubtful; see the notes after them.", "values": {"magnetic_order": "ferrimagnetic", "kind_of_order_is_decided_in_this_method": true, "net_moment_μB_per_formula_unit": 14.95, "magnetisation_T": 1.01, "site_moments_μB": {"Zr1": -0.7, "Zr2": -0.74, "Zr3": -0.64, "Fe1": 2.45, "Fe2": 2.49, "Fe3": 2.46, "Fe4": 2.44, "Zn": -0.12}, "spin_polarisation_at_fermi_level_percent": -27, "list_of_orders": [{"order": "parallel spins on Fe1, Fe2, Fe3 and Fe4 with Zr1, Zr2 and Zr3 opposed", "energy_meV_per_magnetic_atom": 0}, {"order": "spins opposed in all of the Fe1–Fe4 pairs at 2.46 Å, none of the Fe1–Fe3 pairs at 2.46 Å, none of the Fe2–Fe3 pairs at 2.48 Å and none of the Fe2–Fe4 pairs at 2.50 Å", "energy_meV_per_magnetic_atom": 22}, {"order": "spins opposed in none of the Fe1–Fe4 pairs at 2.46 Å, all of the Fe1–Fe3 pairs at 2.46 Å, none of the Fe2–Fe3 pairs at 2.48 Å and none of the Fe2–Fe4 pairs at 2.50 Å", "energy_meV_per_magnetic_atom": 59}]}, "structure": {"cell": {"a": 4.952, "c": 24.254}, "sites": [["Zr", "3a", 0, 0, 0], ["Zr", "3a", 0, 0, 0.1281], ["Zr", "3a", 0, 0, 0.5082], ["Fe", "3a", 0, 0, 0.3154], ["Fe", "3a", 0, 0, 0.8153], ["Fe", "9b", 0.1664, 0.8336, 0.3983], ["Fe", "9b", 0.1673, 0.8327, 0.8995], ["Zn", "3a", 0, 0, 0.6302]], "relaxed_in": "r²SCAN", "starting_structure": "a calculated one from the Open Quantum Materials Database"}, "ground_state": {"method": "r²SCAN", "program": "dft", "energy_above_hull_meV_per_atom": 47}, "notes_on_the_results": {"notes": ["By their coarse meshes of k-points, the list's energies can be several meV off.", "The polarisation is averaged over about 0.1 eV, and is negative since it favours the minority spin.", "This is the lowest state found from 22 collinear starts. The list's distances and energies, per Fe, are from rougher runs with fewer k-points, on the structure relaxed from parallel spins. With the two compared states relaxed and with the full k-points, the best other state whose large spins aren't parallel lies 19.5 meV per Fe higher. The best other state turns over less often than the simplest orders do, as with two layers up and two down, or unevenly, as with one spin in four. Against parallel spins, the lowest of the simplest lies at +90 meV per Fe with the full k-points. The list leaves out further states, from +76 up."]}}